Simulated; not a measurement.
{"formula": "Rh3Zn3Sb", "space_group": "R-3m", "property": "Mössbauer parameters", "of": {"nucleus": "121Sb"}, "method": {"name": "r²SCAN", "program": "dft", "known_error": "In our tests its isomer shifts missed 16 measured ones by 0.5 mm/s on average, and its quadrupole couplings missed 83 measured ones of various elements, three of them Sb's, by 10% in the median."}, "notes": ["The parameters are for atoms at rest. Velocities are for the γ ray of 37.13 keV. The coupling is eQVzz, for the ground level's tabulated quadrupole moment Q of −543 mb (Stone, IAEA, INDC(NDS)-0833, 2021).", "The isomer shift is against InSb, from the density at the nucleus by a straight line that is fitted to the measured shifts of 16 sites. In our tests that line put InSb itself at +0.47 mm/s, and not at zero. How well it ranks similar crystals hasn't been tested.", "Spin–orbit coupling is left out, which can move the gradients at and beside Sb. In our tests it moved some heavy elements' by next to nothing, and Bi's in Bi₂Se₃ by over half."], "structure": {"cell": {"a": 8.561, "c": 5.2}, "sites": [["Rh", "9d", 0.5, 0, 0.5], ["Zn", "9e", 0.5, 0, 0], ["Sb", "3a", 0, 0, 0]], "relaxed_in": "r²SCAN", "starting_structure": "a calculated one from the Alexandria database"}, "values": {"sites": {"Sb": {"isomer_shift_mm_per_s": 2.54, "quadrupole_coupling_mm_per_s": -3.73, "Vzz_1e21_V_per_m2": 8.51, "asymmetry": 0, "Vzz_axis": "along c"}}}, "ground_state": {"method": "r²SCAN", "program": "dft", "energy_above_hull_meV_per_atom": 70, "magnetic_order": "none"}, "notes_on_the_results": {"notes": ["By Löwdin's projections, Sb's valence shell holds 1.55 s and 3.59 p electrons, of which the p orbital along the axis of Vzz holds 1.24 electrons, and the two across it 1.18 each on average. These counts move charge from anions to cations, so they compare only between sites with like neighbours, and to about 0.03 electron. In our tests an imbalance of under 0.2 electron followed the gradient poorly. In a few test crystals an s electron was worth about −19 mm/s of shift, and a p electron +1."]}, "run_times": {"this_property": ["r²SCAN single point with electric field gradients (7 atoms, 16×16×16 k-mesh): 14 s on 16 vCPUs (AMD EPYC).", "r²SCAN single point with electric field gradients (7 atoms, 12×12×12 k-mesh): 24 s on 4 vCPUs (AMD EPYC).", "r²SCAN single point (7 atoms, 10×10×10 k-mesh): 26 s on 4 vCPUs (AMD EPYC).", "Together these used 7.1 vCPU-minutes."]}}